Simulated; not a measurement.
{"material": "amorphous As₂₅Se₇₀S₅", "nominal_atomic_percent": {"As": 25.0, "S": 5.0, "Se": 70.0}, "how_its_cells_were_made": "A learned potential (a NEP) cooled 6 melts of about 100 atoms (starting temperature 1200 K) at 0.7 K/ps, under 0.3 GPa, and another, PET-MAD, annealed them. VASP, in r²SCAN+rVV10 without spin, then relaxed each glass's atoms and volume at 0 K. The melts were cooled under a load, which was chosen to bring six trial glasses near their measured densities. So fast a quench leaves more disorder than a real glass has, and the composition may really crystallise or unmix.", "cell": "Number 6 of 6. One cell's values scatter about the glass's.", "atoms_in_the_cell": {"As": 26, "S": 5, "Se": 72}, "structure": {"method": "A learned potential's quench, last relaxed in r²SCAN+rVV10 by our DFT code.", "cubic_cell_side_angstrom": 14.479, "positions_angstrom": {"As": [[9.89, 4.26, 8.84], [11.54, 8.34, 1.77], [9.79, 10.44, 12.4], [3.58, 6.69, 2.73], [9.14, 12.24, 9.42], [12.86, 5.86, 7.12], [14.3, 12.85, 13.34], [0.52, 2.91, 11.35], [4.36, 14.31, 2.27], [9.53, 7.86, 4.25], [3.44, 13.95, 6.82], [1.92, 5.4, 7.1], [5.35, 4.41, 11.15], [3.14, 10.28, 9.66], [5.65, 2.07, 4.56], [5.51, 9.32, 4.37], [3.76, 11.9, 12.41], [11.42, 1.63, 1.33], [8.02, 11.8, 5.67], [10.55, 11.86, 3.23], [13.63, 9.75, 6.51], [14.36, 9.3, 13.81], [1.35, 4.2, 3.31], [0.1, 8.68, 9.49], [12.42, 12.99, 6.01], [0.65, 5.31, 14.27]], "S": [[6.12, 1.23, 2.51], [12.49, 14.08, 12.65], [11.88, 10.6, 11.52], [12.63, 9.29, 8.5], [7.27, 7.53, 1.81]], "Se": [[9.39, 0.36, 1.17], [0.87, 10.9, 10.15], [3.33, 4.44, 1.89], [5.58, 14.48, 5.9], [1.17, 8.69, 7.2], [14.44, 12.02, 6.86], [4.19, 6.16, 9.92], [7.43, 10.62, 3.68], [12.76, 12.7, 3.67], [7.88, 6.3, 5.1], [3.93, 11.15, 4.56], [14.44, 4.03, 6.91], [6.9, 6.18, 11.67], [4.08, 12.48, 10.05], [6.22, 5.79, 0.81], [4.87, 5.47, 5.23], [14.13, 4.05, 1.6], [3.71, 0.41, 14.45], [2.79, 1.2, 3.49], [2.83, 7.82, 0.62], [1.52, 1.29, 0.16], [0.92, 0.47, 9.08], [10.34, 7.28, 14.43], [1.5, 0.7, 11.36], [7.11, 2.87, 13.71], [8.01, 2.54, 5.06], [12.85, 5.59, 9.55], [10.65, 6.27, 9.94], [5.36, 6.83, 13.38], [10.87, 4.63, 6.62], [5.94, 8.81, 6.7], [13.12, 5.11, 12.93], [6.61, 3.17, 9.49], [8.14, 14.37, 8.89], [13.13, 0.86, 6.34], [8.1, 4.4, 3.66], [7.65, 4.89, 8.24], [6.01, 11.63, 13.24], [5.29, 0.72, 11.29], [2.86, 1.44, 8.07], [7.14, 0.69, 12.57], [1.93, 14.01, 4.87], [2.08, 5.2, 9.52], [10.3, 3.73, 0.86], [0.24, 13.95, 0.94], [12.58, 13.85, 10.42], [6.58, 13.5, 14.47], [3.91, 9.55, 11.86], [8.84, 9.24, 10.42], [11.47, 1.43, 9.84], [9.31, 3.49, 13.24], [13.57, 1.63, 4.22], [3.56, 3.79, 6.37], [13.8, 7.83, 1.15], [1.43, 6.56, 3.85], [2.08, 3.88, 12.96], [10.21, 0.66, 8.02], [12.78, 8.65, 11.92], [10.36, 12.73, 0.94], [11.42, 2.43, 3.61], [9.27, 12.66, 11.83], [13.04, 2.75, 12.78], [4.07, 7.44, 6.35], [8.4, 8.57, 0.26], [10.14, 10.71, 6.36], [7.25, 10.76, 9.62], [9.25, 13.49, 4.47], [9.71, 8.42, 6.59], [3.32, 10.04, 1.19], [11.53, 6.67, 3.54], [13.17, 11.14, 0.2], [2.2, 10.25, 3.29]]}}, "density": {"method": "The volume that VASP's r²SCAN+rVV10 gave after the learned potential's quench.", "known_error": "It was about 4% under the measured density in 32 chalcogenide glasses and films.", "g_per_cm3": 4.26}, "thermal_conductivity": {"method": "Calculated by the harmonic theory of Allen and Feldman, in r²SCAN+rVV10 without spin, by our plane-wave PAW DFT code. That relaxed the cell's atoms again at its volume, to 0.003 eV/Å, and found its force constants by perturbation theory, at 300 eV and Γ. They were interpolated to 4×4×4 wavevectors, with the long-ranged forces of the Born charges. A mode's diffusivity sums its couplings to the others by the heat flux, and we gave that sum's delta function a Gaussian's standard deviation of 0.35 meV, which is four spacings of the lower half of the modes. The modes have Bose–Einstein statistics, and the structure is frozen at every temperature. Anharmonicity, the long free paths of sound waves, any electrons' heat and a film's interfaces are left out.", "known_error": "It usually reads low, and it failed its check on changes. For about 35 chalcogenide glasses and films at room temperature, it gave a median of about 0.75 of the measured value, and 0.6 to 1.15 for eight in ten. Most bulk selenides read about 0.7, as did Ge₂Sb₂Te₅, the best-measured film, while one laboratory's films and two Te-rich glasses mostly read high. It followed the changes among bulk Ge–Ga–Se glasses, but among like tellurides it did worse than assuming none. Other temperatures are unchecked, and many such glasses soften or crystallise below 600 K.", "cautions": ["Some of these results are doubtful; see the notes after them."], "at_300_k_w_per_m_k": 0.139, "along_x_y_and_z_at_300_k_w_per_m_k": [0.154, 0.119, 0.143], "by_temperature_w_per_m_k": {"100 K": 0.127, "150 K": 0.133, "200 K": 0.136, "250 K": 0.138, "300 K": 0.139, "400 K": 0.14, "500 K": 0.14, "600 K": 0.14}, "notes_on_the_results": {"cautions": ["In this cell, some interpolated modes away from Γ are imaginary, and are left out.", "It had an imaginary mode of 1.4 cm⁻¹ at Γ, and was pushed along that and relaxed again."]}}, "dielectric_response": {"method": "Perturbation theory in r²SCAN+rVV10 by our DFT code, on one shifted k-point, with the ions' part from the harmonic modes at Γ. One soft mode can dominate that part in a cell.", "known_error": "These weren't checked against measurements, and defect levels in a quenched cell's gap can inflate them. In 99 chalcogenide cells the electronic constant was a median 6% above that of a method in VASP, and the static one 9%.", "electronic_dielectric_constant": 7.57, "static_dielectric_constant": 9.79, "mean_born_charges_e": {"As": 1.71, "S": -0.89, "Se": -0.55}}, "run_times": ["r²SCAN+rVV10 relaxation, perturbation theory with a field and Allen–Feldman sums in our DFT code (103 atoms): 2,493 s on 16 vCPUs (AMD EPYC)."]}